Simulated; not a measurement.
{"material": "amorphous SiO₂/largely crystalline HfO₂ with an oxide layer of 50% Gd and 50% Yb", "family": "dipole layers between amorphous silica and largely crystalline hafnia", "design": {"dopant": "Gd", "codopant": "Yb", "share": 50}, "added_cations_1e14_per_cm2": {"Gd": 3.63, "Yb": 3.63}, "method": "Learned potentials made this structure. NEP89 quenched the two films, and PET-MAD relaxed them, and then, with every mass set to 25 u, melted the middle of the stack at 5000 K, held it at 3200 K for 4.5 ps, cooled it to 1400 K in 9 ps and then to 100 K, and relaxed it. r²SCAN in VASP at 420 eV (PAW, Γ point, dipole correction) then relaxed it for up to 12 steps, towards 0.12 eV/Å. Atoms tagged 0 stayed where the potentials put them, and those tagged 2 moved as one body. A threshold shift is the vacuum step of a blank, which is the same stack with a layer of HfO₂, less this stack's. The learned potential is poor for open 4f shells, so it melted Y in place of Gd, and only the DFT relaxation tells the two apart. There Gd is trivalent, with its 4f electrons held in the core, so their levels are left out of the gap. The learned potential is poor for open 4f shells, so it melted Lu in place of Yb, and only the DFT relaxation tells the two apart. There Yb is trivalent, with its 4f electrons held in the core, so their levels are left out of the gap. Our DFT code has no PAW file of Eu, Gd or Yb with 4f in the core, so VASP calculated these cells. The undoped ones are our DFT code's.", "check_against_measurements": "This method missed its check: for six elements, differences between mean shifts were 0.32 V off, where 0.25 was allowed and predicting no change gives 0.44. That supports a large change's direction, and not its size. The other quantities are unchecked. Measured with Gd alone, in other stacks: about −0.35 V from a cap of unknown dose, though +0.11 V without the gate's silicon overlayer (Caraveo-Frescas et al., Applied Physics Letters, 2012). No measured shift was compared for Yb.", "limits": "There is no silicon channel, gate metal or fixed charge, and the layer was put at the interface by hand. The potentials have no explicit long-range electrostatics. PET-MAD's energies favour large dipoles more than r²SCAN's do, so it probably exaggerates differences between layers. The slab's free faces can set its gap. The melt's height is fixed by an assumed volume for each oxide, which the added thickness mostly repeats.", "note": "This is one small glass. Its step scatters from glass to glass by 0.6 to 1.2 V, depending on the layer, so only the mean of many is a prediction. A state's shares are of its weight inside VASP's PAW spheres, and another division would give other shares.", "zero_of_the_shifts": "The blank only adds HfO₂ to HfO₂, which should shift nothing, yet its vacuum step lies 0.26 ± 0.05 V from that of the stack with no layer, for an unknown cause. So the zero of these shifts is unsure by about that much, and those from the blank were mostly more negative than the measured ones.", "threshold_shift_of_all_cells_V": {"mean": -0.424, "standard_error": 0.083, "cells": 128, "mean_from_the_stack_with_no_layer": -0.159}, "r2SCAN": {"vacuum_step_hafnia_less_silica_eV": -1.041, "slab_gap_eV": 3.863, "highest_filled_state_shares": {"O": 0.89, "Si": 0.0, "Hf": 0.04, "Gd": 0.03, "Yb": 0.03}, "lowest_empty_state_shares": {"O": 0.14, "Si": 0.0, "Hf": 0.86, "Gd": 0.0, "Yb": 0.0}, "threshold_shift_V": -0.634, "largest_force_left_eV_per_angstrom": 0.052, "dopants": {"Gd": {"effective_coordination_number": 5.21, "oxygen_bond_angstrom": 2.305, "share_of_its_oxygens_on_Si": 0.5, "share_of_its_oxygens_on_Hf": 0.45}, "Yb": {"effective_coordination_number": 5.24, "oxygen_bond_angstrom": 2.208, "share_of_its_oxygens_on_Si": 0.4, "share_of_its_oxygens_on_Hf": 0.55}}, "Si_O_Si_bridges": 41, "oxygens_on_one_Si": 14, "O_O_bonds": 0}, "structure_from_the_learned_potentials": {"cell_angstrom": [10.5, 10.5, 29.0], "elements": "O O O Si O O O Si Si Si O O O O Si O O O O O O O O O O Si Si O O O Si Si O Si O O Si O O O Si Si Si O Si O O Si O O O O O O O O Si O Si O O Si Si O Si O Si Si O Si O O O Hf O O Hf O O Hf O O O Hf O O Hf Hf Hf O O Hf Hf O O O Hf Hf O O O O O O O Hf O Hf Hf Hf O O O O O O O Hf O O Hf O O Hf O Hf O O O Hf Hf O Hf O O O O O O O O Hf Hf O Gd O O O Gd O Gd Yb O O O O O Yb O Gd Yb O O Yb", "tags": "10011101101011011000001010011010111000100000101001110010001011000011011122122111111212222111221121222212211112121222111122112111111121211222212111111111111111111111", "positions_angstrom": [[8.357, 9.453, 11.889], [8.244, 7.063, 5.05], [1.873, 1.411, 6.869], [0.539, 3.527, 12.084], [3.082, 4.63, 15.295], [2.472, 6.372, 10.04], [1.326, 9.439, 7.138], [7.683, 6.07, 10.888], [9.691, 2.762, 9.471], [7.905, 9.722, 8.346], [8.221, 2.34, 10.051], [9.821, 8.393, 6.328], [6.679, 7.346, 11.299], [1.807, 2.931, 12.896], [4.308, 3.884, 6.259], [2.55, 0.638, 11.688], [5.735, 3.09, 10.019], [9.495, 9.501, 8.675], [7.973, 9.884, 5.135], [5.726, 4.216, 5.535], [7.394, 2.097, 5.402], [3.8, 10.243, 7.364], [10.115, 8.743, 13.641], [7.485, 3.846, 7.452], [7.436, 5.859, 9.274], [7.238, 3.66, 5.839], [0.405, 1.994, 6.619], [0.208, 2.658, 10.743], [7.247, 4.589, 11.51], [1.698, 5.361, 7.605], [7.917, 10.131, 16.196], [2.68, 9.256, 7.986], [3.272, 3.899, 10.253], [2.031, 9.714, 11.152], [0.393, 9.594, 11.382], [7.784, 0.582, 7.465], [1.443, 4.853, 6.075], [3.001, 4.612, 5.564], [6.964, 2.161, 12.362], [8.394, 4.509, 5.06], [8.338, 4.94, 8.31], [3.43, 1.327, 7.259], [1.965, 6.646, 8.544], [0.536, 7.417, 8.602], [6.968, 9.005, 11.235], [4.382, 4.26, 7.862], [9.535, 4.341, 9.207], [0.031, 8.687, 7.731], [7.431, 8.528, 7.307], [2.368, 9.624, 9.555], [5.744, 9.526, 12.158], [7.569, 0.504, 14.864], [0.649, 3.451, 5.982], [0.347, 5.81, 5.272], [7.01, 9.574, 9.688], [4.195, 2.248, 6.172], [9.213, 5.822, 5.587], [9.158, 5.789, 7.214], [7.036, 3.015, 10.986], [9.852, 1.128, 5.738], [1.234, 4.962, 11.609], [2.713, 1.584, 12.999], [8.248, 0.815, 5.911], [3.086, 7.684, 7.926], [8.273, 8.459, 5.892], [10.147, 2.132, 8.014], [2.801, 5.175, 11.093], [4.358, 3.318, 9.214], [3.798, 1.894, 8.731], [9.75, 9.937, 12.589], [2.58, 8.429, 11.983], [3.818, 5.592, 12.251], [9.142, 1.019, 21.674], [5.219, 9.856, 22.375], [1.771, 6.641, 20.287], [3.945, 2.713, 23.572], [5.418, 6.176, 22.062], [0.592, 3.024, 16.026], [9.468, 7.964, 21.298], [0.815, 5.923, 18.506], [9.936, 1.228, 18.13], [4.923, 4.381, 17.644], [6.908, 8.911, 16.488], [2.838, 7.739, 23.319], [10.016, 4.046, 18.469], [1.05, 4.389, 21.879], [5.312, 2.643, 22.032], [7.772, 0.976, 23.21], [0.381, 6.386, 21.862], [4.514, 0.421, 17.803], [10.292, 7.809, 18.151], [8.364, 0.844, 19.251], [2.598, 4.392, 23.182], [3.399, 9.694, 23.767], [8.938, 3.759, 21.375], [7.242, 6.914, 21.01], [10.48, 2.587, 22.139], [3.316, 0.746, 19.521], [6.018, 8.125, 22.864], [6.867, 5.964, 23.559], [3.805, 4.296, 21.536], [6.333, 4.362, 21.655], [9.715, 0.941, 13.062], [8.732, 9.498, 23.172], [1.144, 8.334, 22.409], [1.134, 4.629, 15.014], [6.651, 3.278, 15.041], [3.208, 0.082, 15.855], [8.401, 4.465, 19.481], [7.993, 7.598, 22.734], [2.122, 4.232, 18.531], [9.141, 2.646, 23.692], [4.645, 2.467, 19.772], [1.467, 2.722, 23.744], [1.569, 6.148, 23.623], [1.122, 0.73, 22.204], [4.754, 9.578, 20.063], [0.614, 9.873, 17.936], [1.702, 1.905, 19.844], [9.933, 9.923, 19.704], [10.23, 9.826, 21.611], [3.872, 7.766, 21.661], [0.902, 6.443, 14.042], [3.909, 4.316, 19.421], [6.156, 0.033, 23.95], [8.579, 7.587, 19.428], [7.492, 9.408, 19.397], [2.176, 9.469, 19.294], [4.77, 7.884, 17.905], [0.916, 2.637, 17.96], [5.836, 9.462, 18.184], [9.465, 9.695, 16.42], [7.904, 4.29, 23.057], [4.643, 1.49, 15.534], [6.436, 0.915, 21.645], [9.818, 5.934, 20.062], [4.344, 9.466, 14.577], [6.666, 2.729, 23.54], [9.297, 6.022, 23.07], [3.822, 0.917, 21.696], [4.023, 6.004, 23.581], [3.424, 7.742, 19.565], [2.698, 1.113, 23.343], [4.686, 6.094, 19.974], [0.467, 7.216, 12.13], [9.141, 6.477, 11.334], [5.053, 6.361, 14.631], [4.231, 2.149, 13.005], [4.821, 4.231, 13.97], [9.979, 3.838, 13.261], [5.894, 2.48, 16.988], [4.262, 6.17, 16.624], [7.538, 2.668, 19.114], [1.678, 9.098, 16.322], [0.456, 5.819, 16.464], [2.235, 0.807, 14.318], [2.028, 0.916, 17.472], [8.436, 2.393, 13.944], [7.352, 0.657, 17.453], [4.487, 7.804, 13.095], [5.632, 0.629, 13.758], [7.731, 6.063, 18.516], [2.613, 6.721, 17.923], [0.162, 7.848, 15.567]]}, "structure_after_r2SCAN": {"cell_angstrom": [10.5, 10.5, 29.0], "elements": "O O O Si O O O Si Si Si O O O O Si O O O O O O O O O O Si Si O O O Si Si O Si O O Si O O O Si Si Si O Si O O Si O O O O O O O O Si O Si O O Si Si O Si O Si Si O Si O O O Hf O O Hf O O Hf O O O Hf O O Hf Hf Hf O O Hf Hf O O O Hf Hf O O O O O O O Hf O Hf Hf Hf O O O O O O O Hf O O Hf O O Hf O Hf O O O Hf Hf O Hf O O O O O O O O Hf Hf O Gd O O O Gd O Gd Yb O O O O O Yb O Gd Yb O O Yb", "tags": "10011101101011011000001010011010111000100000101001110010001011000011011122122111111212222111221121222212211112121222111122112111111121211222212111111111111111111111", "positions_angstrom": [[8.374, 9.443, 11.816], [8.244, 7.063, 5.05], [1.873, 1.411, 6.869], [0.55, 3.466, 11.984], [3.174, 4.525, 15.065], [2.458, 6.379, 10.043], [1.326, 9.439, 7.138], [7.656, 6.059, 10.882], [9.689, 2.749, 9.452], [7.905, 9.722, 8.346], [8.228, 2.353, 10.057], [9.821, 8.393, 6.328], [6.667, 7.349, 11.29], [1.813, 2.932, 12.866], [4.308, 3.884, 6.259], [2.504, 0.719, 11.535], [5.756, 3.079, 10.011], [9.495, 9.501, 8.675], [7.973, 9.884, 5.135], [5.726, 4.216, 5.535], [7.394, 2.097, 5.402], [3.8, 10.243, 7.364], [10.132, 8.632, 13.508], [7.485, 3.846, 7.452], [7.413, 5.84, 9.268], [7.238, 3.66, 5.839], [0.405, 1.994, 6.619], [0.25, 2.576, 10.667], [7.182, 4.601, 11.525], [1.698, 5.361, 7.605], [7.947, 9.931, 15.985], [2.68, 9.256, 7.986], [3.271, 3.874, 10.203], [2.045, 9.745, 11.106], [0.411, 9.576, 11.295], [7.784, 0.582, 7.465], [1.443, 4.853, 6.075], [3.001, 4.612, 5.564], [7.009, 2.177, 12.38], [8.394, 4.509, 5.06], [8.338, 4.94, 8.31], [3.43, 1.327, 7.259], [1.965, 6.646, 8.544], [0.536, 7.417, 8.602], [6.978, 9.007, 11.188], [4.382, 4.26, 7.862], [9.532, 4.335, 9.209], [0.031, 8.687, 7.731], [7.431, 8.528, 7.307], [2.369, 9.632, 9.524], [5.745, 9.56, 12.054], [7.619, 0.333, 14.674], [0.649, 3.451, 5.982], [0.347, 5.81, 5.272], [6.991, 9.575, 9.656], [4.195, 2.248, 6.172], [9.213, 5.822, 5.587], [9.158, 5.789, 7.214], [7.047, 3.014, 10.998], [9.852, 1.128, 5.738], [1.236, 4.885, 11.488], [2.756, 1.589, 12.874], [8.248, 0.815, 5.911], [3.086, 7.684, 7.926], [8.273, 8.459, 5.892], [10.147, 2.132, 8.014], [2.812, 5.137, 11.044], [4.384, 3.303, 9.204], [3.798, 1.894, 8.731], [9.783, 9.877, 12.513], [2.635, 8.488, 11.933], [3.842, 5.554, 12.173], [9.153, 0.841, 21.296], [5.23, 9.678, 21.997], [1.795, 6.436, 19.951], [3.956, 2.535, 23.195], [5.429, 5.998, 21.685], [0.541, 2.888, 15.688], [9.482, 7.795, 20.932], [0.827, 5.742, 18.18], [9.936, 1.093, 17.848], [4.942, 4.284, 17.384], [6.989, 8.679, 16.303], [2.849, 7.561, 22.941], [10.002, 3.889, 18.136], [1.061, 4.211, 21.502], [5.323, 2.465, 21.654], [7.783, 0.798, 22.833], [0.392, 6.207, 21.484], [4.51, 0.231, 17.524], [10.344, 7.636, 17.82], [8.385, 0.676, 18.99], [2.609, 4.214, 22.804], [3.41, 9.516, 23.39], [8.957, 3.584, 21.013], [7.276, 6.698, 20.643], [10.491, 2.409, 21.762], [3.271, 0.615, 19.215], [6.028, 7.947, 22.486], [6.878, 5.786, 23.182], [3.815, 4.118, 21.159], [6.343, 4.184, 21.278], [9.798, 0.878, 13.004], [8.743, 9.319, 22.795], [1.155, 8.156, 22.032], [1.245, 4.504, 14.75], [6.806, 3.136, 14.994], [3.287, -0.036, 15.663], [8.4, 4.327, 19.144], [8.004, 7.42, 22.356], [2.102, 4.049, 18.164], [9.152, 2.468, 23.314], [4.61, 2.322, 19.358], [1.478, 2.544, 23.367], [1.579, 5.97, 23.246], [1.133, 0.552, 21.826], [4.772, 9.422, 19.76], [0.64, 9.754, 17.634], [1.656, 1.772, 19.554], [9.931, 9.732, 19.338], [10.24, 9.648, 21.233], [3.883, 7.588, 21.283], [1.064, 6.353, 13.846], [3.864, 4.194, 19.084], [6.167, -0.145, 23.572], [8.611, 7.431, 19.064], [7.507, 9.234, 19.164], [2.177, 9.323, 19.016], [4.742, 7.784, 17.614], [0.881, 2.494, 17.621], [5.853, 9.308, 17.949], [9.51, 9.549, 16.2], [7.915, 4.112, 22.68], [4.663, 1.439, 15.325], [6.446, 0.737, 21.268], [9.819, 5.771, 19.709], [4.46, 9.38, 14.467], [6.677, 2.551, 23.163], [9.308, 5.844, 22.692], [3.833, 0.739, 21.319], [4.034, 5.826, 23.204], [3.411, 7.592, 19.236], [2.708, 0.934, 22.965], [4.685, 5.944, 19.625], [0.535, 7.168, 11.948], [9.125, 6.452, 11.287], [5.214, 6.25, 14.444], [4.272, 2.132, 12.816], [5.04, 4.126, 13.811], [9.968, 3.809, 13.117], [5.901, 2.336, 16.898], [4.339, 6.058, 16.368], [7.56, 2.506, 18.818], [1.732, 8.984, 16.067], [0.465, 5.633, 16.183], [2.32, 0.734, 14.149], [2.044, 0.798, 17.226], [8.595, 2.313, 13.999], [7.356, 0.445, 17.235], [4.571, 7.744, 12.951], [5.701, 0.624, 13.62], [7.779, 5.916, 18.138], [2.633, 6.532, 17.617], [0.219, 7.679, 15.376]]}, "run_times": ["melt and quench of 2 cells with the learned potential PET-MAD, 64 runs (164 atoms): 2,868 to 4,470 s each on 4 vCPUs (AMD EPYC, Intel Xeon).", "r²SCAN relaxation in VASP, 128 runs (164 atoms): 917 to 5,126 s each on 16 vCPUs (AMD EPYC, Intel Xeon).", "HSE06 single point in VASP, 4 runs (164 atoms): 1,371 to 2,022 s each on 16 vCPUs (AMD EPYC, Intel Xeon)."]}